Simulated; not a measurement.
{"formula": "MgTi2CrIr2Al2", "space_group": "P-4m2", "property": "orbital make-up of the electronic states", "method": {"name": "r²SCAN, with Löwdin's projections of the states", "program": "our DFT code", "known_error": "In our tests on 61 crystals, our DFT code and VASP agreed within 0.05 eV on a centre and 1 point on a share nine times in ten, but another choice of orbitals often changes a share by 10 to 60% of itself, and typically moves a centre by 0.1 eV, or by 0.3 for an early metal's d and 0.7 for a metal's p."}, "notes": ["Our DFT code projects the states on free atoms' orbitals, made orthogonal by Löwdin's method, and our own script averages over energy, so counts and shares are approximate.", "A shell's centre is the mean energy of the middle 80% of its filled states, over all its element's atoms, and its marks are the means around their 10% and 90% points. Its count includes its share of the bonds, so a formally empty shell has one too.", "Energies are from the Fermi level, and states are counted down to −12 eV, or −17 for Ti 3d, Cr 3d and Al 3p. A shell may have gaps between its marks, so its centre is a mean and needn't be a level. Weight in a distant band can pull a mark far out, and the centre too.", "Densities of states are of both spins, and are converged to about 5%, except beside narrow peaks and in dips. Those at the Fermi level are averaged over about 0.1 eV, so beside a steep edge they take in its tail.", "The rest of the states lies in shells that aren't named, such as most elements' outer s, or in no orbital, as between the atoms. Most metals' empty p shells aren't projected on, so their neighbours' counts and shares take in part of that weight.", "These states are calculated without spin–orbit coupling, which would split Ir 5d.", "The remaining notes are on the crystal's structure and ground state.", "r²SCAN puts the magnetic metals Cr, Fe and Co too low in energy beside many of their compounds, so one that has been made can seem unstable, most of all where that element is among its competing phases.", "r²SCAN can give a metal moments that are too large, or that the real one lacks, and can choose the wrong order."], "caution": "The crystal's structure or ground state is in some doubt; see the notes after the results.", "values": {"filled_shells": {"Ti 3d": {"electrons_per_atom": 3.0, "centre_eV": -2.57, "lower_mark_eV": -5.3, "upper_mark_eV": -0.8}, "Cr 3d": {"electrons_per_atom": 5.2, "centre_eV": -2.23, "lower_mark_eV": -4.7, "upper_mark_eV": -0.5}, "Ir 5d": {"electrons_per_atom": 8.1, "centre_eV": -3.78, "lower_mark_eV": -5.3, "upper_mark_eV": -2.2}, "Al 3p": {"electrons_per_atom": 2.7, "centre_eV": -3.79, "lower_mark_eV": -6.4, "upper_mark_eV": -1.3}}, "states_at_the_fermi_level_per_eV_per_atom": 0.19, "mean_states_per_eV_per_atom_in_ranges_from_the_fermi_level": {"−1.5 to 0 eV": 0.46, "−0.3 to 0 eV": 0.19, "0 to 0.3 eV": 0.31, "0 to 1.5 eV": 0.84}, "shares_at_the_fermi_level_percent": {"Cr 3d": 45, "Ti 3d": 28, "Ir 5d": 11, "Al 3p": 6, "the rest": 10}, "states_at_the_fermi_level_per_eV_per_atom_of_its_element": {"Ti 3d": 0.21, "Cr 3d": 0.68, "Ir 5d": 0.084, "Al 3p": 0.044}}, "structure": {"cell": {"a": 4.334, "c": 6.189}, "sites": [["Mg", "1a", 0, 0, 0], ["Ti", "2g", 0, 0.5, 0.2591], ["Cr", "1c", 0.5, 0.5, 0.5], ["Ir", "1b", 0.5, 0.5, 0], ["Ir", "1d", 0, 0, 0.5], ["Al", "2g", 0, 0.5, 0.7443]], "relaxed_in": "r²SCAN", "starting_structure": "a calculated one from the Open Quantum Materials Database"}, "ground_state": {"method": "r²SCAN", "program": "our DFT code", "energy_above_hull_meV_per_atom": 33, "magnetic_order": "ferrimagnetic", "kind_of_order_is_decided_in_this_method": false}, "notes_on_the_results": {"notes": ["Within 1.5 eV of the Fermi level the density of states, per eV and atom and averaged over about 0.1 eV, is highest (1.45) at +1.15 eV. Within 1.5 eV of the Fermi level it is lowest (0.16) at −0.10 eV.", "The remaining notes are on the crystal's structure and ground state.", "The magnetic order is undecided, since the runs disagree on how the lowest states rank.", "In its magnetic order, a distortion shifts atoms by up to 0.07 Å, which is averaged out in the structure that is given."]}, "run_times": {"this_property": ["Our DFT code, r²SCAN single point with density of states (16 atoms, 200 k-points, 1,500-point k-mesh for the density of states, spin-polarised): 2.6 min on 16 vCPUs (AMD EPYC)."]}}